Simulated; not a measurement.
{"formula": "La2Au3Ge", "space_group": "Fmmm", "property": "Bader charges", "method": {"name": "r²SCAN, with Bader's analysis of the density", "program": "our DFT code", "known_error": "In our tests on over 100 crystals, our DFT code's and VASP's mean charges of an element differed by 0.01 e in the median, and by about 0.3 e at most, in perchlorates, where our DFT code's match a calculation with all the electrons."}, "notes": ["A Bader charge is not an oxidation state: in a salt it's usually smaller, and in an alloy it also counts how the atoms share the space.", "Our own script averages the atoms' charges, and gives any maximum of the density on a bond between two like atoms of a non-metal or metalloid to those atoms.", "Electrons between the atoms, as in an electride, count as an atom's unless the density has a maximum there.", "The values leave out spin–orbit coupling."], "structure": {"cell": {"a": 7.774, "b": 9.267, "c": 16.074}, "sites": [["La", "8f", 0.25, 0.25, 0.25], ["La", "8g", 0.2368, 0, 0], ["Au", "8i", 0, 0, 0.1725], ["Au", "16m", 0, 0.2412, 0.4143], ["Ge", "8i", 0, 0, 0.3353]], "relaxed_in": "r²SCAN", "starting_structure": "a calculated one from the Alexandria database"}, "values": {"mean_charges_e": {"La": 1.67, "Au": -0.93, "Ge": -0.54}, "mean_basin_volumes_Å3": {"La": 21.8, "Au": 26.1, "Ge": 22.9}}, "ground_state": {"method": "r²SCAN", "program": "our DFT code", "energy_above_hull_meV_per_atom": 18, "magnetic_order": "none"}, "run_times": {"this_property": ["Our DFT code, r²SCAN single point with Bader charges (12 atoms, 297 k-points): 54 s on 4 vCPUs (AMD EPYC)."]}}